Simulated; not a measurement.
{"step": "CH3CH2CH3* → CH3CH2CH2* + H*", "face": "tetragonal WSi₂(112)", "about": "Part of a network of reactions for the thermal atomic layer deposition of WSi2 on itself. The slab was cut from the crystal at rev-vdW-DF2's lattice (a = 3.226, c = 7.858 Å), and is 8.4 Å thick, with its lowest 57% of atoms held and Si outermost. In rev-vdW-DF2 it had the lowest surface energy of 19 endings of 9 low-index faces that aren't polar, each in its smallest cell, at chemical potentials midway between those of the film's equilibria with its two neighbouring solids. In rev-vdW-DF2's tests of this slab with Cl, CO and an adatom, a finer k-mesh than the energies' moved an energy of adsorption by up to 0.005 eV (0.3%), a wider cell (where the site was the same) by 0.04 eV (2.4%), and more held layers by 0.09 eV (5.5%), where the percentages are of those energies' mean size. Its outer atoms shift off their symmetric places, in patterns that lie within 0.02 eV a cell of one another. The film is taken to be this form of the crystal, though it may grow in another, or be amorphous.", "method": "Plane-wave PAW DFT in our DFT code. rev-vdW-DF2 made the structures and vibrations, from starts that learned potentials proposed, and r²SCAN+rVV10, optB88-vdW and RPBE are single points on those structures. optB88-vdW is close kin to rev-vdW-DF2, so their agreement shows little, and RPBE has no dispersion, so it binds large fragments too weakly. A star marks what is adsorbed. Each fragment is alone in its cell on a clean face, where a film that grows is crowded and rough. Energies are electronic, with no zero-point energy unless they say so. The slab is W24Si60, with its lowest 48 atoms held, in a cell of 1.24 nm² by 27.5 Å, with a dipole correction. Its k-mesh is 2×2 shifted for structures and 3×3 for energies, which are extrapolated from a Gaussian smearing of 0.2 eV. Each energy had a search for lower electronic states. rev-vdW-DF2's also tested for a magnet, and the other methods have spin only where it found one. Wavenumbers are with the slab held still, so by the reduced mass the stretch of a bond to one of its atoms is too low, by up to about half where that atom is much the lighter. Reactants and products are each at their lowest found, and apart, from runs that aren't among those timed here. Free molecules and solids were relaxed in rev-vdW-DF2 too, in cells and meshes of their own, and each method has one cutoff for them and the slab. Atoms count as bonded within 1.22 times the sum of their covalent radii plus 0.1 Å, and hollows of different stacking aren't told apart.", "search": "The learned potential PET-MAD began 18 scans and 40 guesses with the bonds half made, and refined the lowest, which it also tried at 24 other places. Another learned potential climbed from 32 copies of the lowest tops. DFT tried 4 of the lowest paths, and a lower one may exist. Moves between sites and conformers are taken to be faster than the step. One calculator jumped between all these structures, which is the likely cause of any warning on its trajectory's energy.", "known_errors": ["Against 15 barriers of small molecules on Ru, Rh, Ir and NiAl, derived from measurements (three are those of functionals that match molecular beams, one of them RPBE), the mean absolute error was 0.41 eV (46% of the mean size) in rev-vdW-DF2, 0.50 (55%) in r²SCAN+rVV10, 0.35 (39%) in optB88-vdW and 0.16 (18%) in RPBE. On average rev-vdW-DF2 put the 7 from the gas 0.56 eV (77%) too low, the 5 splittings on the surface 0.29 eV (31%) too low and the 3 recombinations 0.28 eV (22%) too high. In rev-vdW-DF2, 29 differences between them of over 0.2 eV (0.87 on average) were 58% off, and 86% had the right sign. So rev-vdW-DF2 missed our pass mark (0.2 eV and 25%, with differences under 50% off and 85% right in sign). RPBE met it. Trends between faces are barely tested. No measured case had a halogen, a precursor or a large ligand, or was on Mo or a silicide.", "A random 162 steps were searched again on PET-MAD alone, about three times as hard and from another seed. In rev-vdW-DF2 its top was over 0.1 eV lower (about 14% of a typical barrier) in 24, and that much higher in 11. Only 10 of the lower ones were converged saddles that lead to the products, and those were at most 0.5 eV lower.", "As a test of the program alone, VASP made r²SCAN+rVV10 single points on the same structures for 1099 steps of smaller fragments without spin. Its barriers differed from our DFT code's by a mean 0.004 eV (0.6% of their mean size), and by at most 0.03."], "outcome": "The top is a saddle that was converged on DFT's forces, with a negative curvature along its mode. DFT relaxations from its two sides gave the structures before and after it. Those could stop at 0.05 eV/Å, so either may be a shelf and no true minimum.", "top_above_the_reactants_eV": {"rev-vdW-DF2": 1.41, "r²SCAN+rVV10": 1.3, "optB88-vdW": 1.52, "RPBE": 1.62, "range": "0.32 eV, 22% of their mean size (0.22 eV without RPBE)"}, "top_above_the_free_molecule_eV": {"rev-vdW-DF2": 1.08, "r²SCAN+rVV10": 0.98, "optB88-vdW": 1.12, "RPBE": 1.79, "range": "0.81 eV, 65% of their mean size (0.14 eV without RPBE)", "signs": "agree"}, "reaction_energy_eV": {"rev-vdW-DF2": -0.86, "r²SCAN+rVV10": -1.05, "optB88-vdW": -0.85, "RPBE": -0.69, "range": "0.36 eV, 42% of their mean size (0.20 eV without RPBE)", "signs": "agree"}, "rates": {"about": "By transition-state theory, at kT/h over the highest in free energy of the top and the two sides, with no tunnelling, diffusion or count of equivalent paths. Where two fragments meet, a constant is per site, and is to be multiplied by both coverages. The adsorbate's atoms vibrate harmonically on a rigid slab, with imaginary modes and those under 50 cm⁻¹ raised to that, which understates the entropy of what is loosely bound.", "°C": [200, 300, 400], "forward": {"rev-vdW-DF2_zero_point_change_to_the_top_eV": -0.14, "rev-vdW-DF2_prefactor_over_the_top_at_300_°C_per_s": "2.8e+11", "log10_rate_constant_per_s": {"rev-vdW-DF2": [-2.0, 0.3, 2.0], "r²SCAN+rVV10": [-0.9, 1.2, 2.8], "optB88-vdW": [-3.2, -0.6, 1.2], "RPBE": [-4.3, -1.6, 0.4], "range": [3.4, 2.8, 2.4], "range_without_RPBE": [2.3, 1.8, 1.6]}}, "backward": {"rev-vdW-DF2_zero_point_change_to_the_top_eV": -0.06, "rev-vdW-DF2_prefactor_over_the_top_at_300_°C_per_s": "1.3e+13", "log10_rate_constant_per_s": {"rev-vdW-DF2": [-10.4, -6.3, -3.3], "r²SCAN+rVV10": [-11.3, -7.0, -4.0], "optB88-vdW": [-11.5, -7.2, -4.1], "RPBE": [-10.9, -6.7, -3.7], "range": [1.1, 0.9, 0.8], "range_without_RPBE": [1.1, 0.9, 0.8]}}, "from_the_gas": {"about": "Of an ideal gas that is trapped at every collision, and then either leaves or takes this step, on 15 sites a nm².", "collisions_per_site_and_s_at_10_Pa": [12000.0, 11000.0, 10000.0], "log10_chance_per_collision": {"rev-vdW-DF2": [-14.0, -12.1, -10.6], "r²SCAN+rVV10": [-12.9, -11.1, -9.9], "optB88-vdW": [-14.4, -12.4, -10.9], "RPBE": [-21.5, -18.2, -15.9], "range": [8.6, 7.1, 6.0], "range_without_RPBE": [1.5, 1.3, 1.0]}}}, "in_rev-vdW-DF2": {"apart": {"CH3CH2CH3*": "no bond to the slab", "CH3CH2CH2*": "C to 1 Si", "H*": "H to 1 Si"}, "along_the_path": {"before": {"eV_against_the_top_on_the_structures_mesh": -1.39, "parting_C8–H11_Å": 1.11, "bonded": "no bond to the slab"}, "top": {"eV_against_the_top_on_the_structures_mesh": 0.0, "parting_C8–H11_Å": 1.45, "bonded": "C to 1 Si; H to 1 Si"}, "after": {"eV_against_the_top_on_the_structures_mesh": -1.84, "parting_C8–H11_Å": 2.59, "bonded": "C to 1 Si; H to 1 W"}}, "at_the_top": {"bonds_to_the_slab_Å": {"C8–Si(s)": [2.22], "H11–Si(s)": [1.62]}, "own_bonds_Å": {"C1–C5": 1.52, "C5–C8": 1.53}, "bader_charge_e": -0.37, "bader_charges_e": {"C1": 0.02, "C5": 0.06, "C8": -0.33}, "work_function_eV": {"clean": 4.63, "with_it": 4.1}, "largest_move_of_a_slab_atom_Å": 0.19, "wavenumbers_cm-1": "1376i 37 64 100 105 196 264 321 377 568 759 810 861 953 1015 1033 1124 1166 1247 1316 1360 1379 1428 1441 1443 1696 2901 2923 2927 2945 2987 2998 3010", "structure_Å": "C1 0.00 0.00 2.83; H2 0.89 0.17 3.45; H3 -0.46 -0.95 3.14; H4 0.35 -0.12 1.79; C5 -1.00 1.15 2.94; H6 -1.32 1.28 3.99; H7 -0.51 2.10 2.66; C8 -2.24 0.93 2.09; H9 -3.03 1.69 2.23; H10 -2.68 -0.07 2.27; H11 -1.66 1.56 0.93; Si(s) -2.18 0.39 -0.07"}}, "notes": ["In RPBE the reactant lies above the free molecule at this structure, so that method's rates here mean little.", "No barrier was sought between the gas and its adsorbed state."], "run_times": ["a search for a fragment's poses with the learned potential PET-MAD (95 atoms): 691 s on 16 vCPUs (Intel Xeon).", "a search for a step's saddles with the learned potential PET-MAD (95 atoms): 1,284 s on 16 vCPUs (AMD EPYC).", "rev-vdW-DF2 search for a saddle and its ends in our DFT code, with the learned potential PET-MAD choosing the steps, 2 runs (95 atoms): 947 to 2,114 s each on 16 vCPUs (Intel Xeon).", "rev-vdW-DF2 relaxation of a slab in our DFT code (84 atoms): 26 s on 16 vCPUs (AMD EPYC).", "rev-vdW-DF2 single point on a slab in our DFT code, with a search for lower electronic states, 3 runs (84 to 95 atoms): 15 to 298 s each on 16 vCPUs (AMD EPYC).", "r²SCAN+rVV10 single point on a slab in our DFT code, with a search for lower electronic states, 2 runs (84 to 95 atoms): 90 to 286 s each on 16 vCPUs (AMD EPYC).", "optB88-vdW single point on a slab in our DFT code, with a search for lower electronic states, 2 runs (84 to 95 atoms): 30 to 69 s each on 16 vCPUs (AMD EPYC).", "RPBE single point on a slab in our DFT code, with a search for lower electronic states, 2 runs (84 to 95 atoms): 34 to 39 s each on 16 vCPUs (AMD EPYC, Intel Xeon).", "searches for saddles and their ends with a learned potential, and not DFT (95 atoms): 8 s on one shared H100.", "rev-vdW-DF2 force constants of an adsorbate by finite differences in our DFT code, 2 runs (95 atoms): 494 to 598 s each on 16 vCPUs (AMD EPYC, Intel Xeon)."]}